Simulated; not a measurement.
{"formula": "Mg6In5Al", "space_group": "Immm", "property": "plasma frequency and Fermi velocity", "method": {"name": "r²SCAN", "program": "The DFT code and BoltzTraP2 26.3.1", "known_error": "In our tests on 28 metals, its plasma frequencies missed the measured ones by 13% in the median and were mostly too high, most of all in the magnets Fe and FeSn, at 1.7 and 2.6 times the measured."}, "notes": ["BoltzTraP2 interpolated the bands from 13883 irreducible k-points. The sums over the Fermi surface are at 300 K, without spin–orbit coupling. The plasma frequency is Drude's, unscreened. All electrons are taken to have one mean free path λ, which isn't calculated. Correlations that make electrons heavier are left out."], "values": {"plasma_frequency_eV": 8.61, "rms_fermi_velocity_1e5_m_per_s": 13.1, "resistivity_times_mean_free_path_1e-16_ohm_m2": 9.12, "lowest_plasma_frequency_eV": 8.04, "highest_plasma_frequency_eV": 8.94, "resistivity_times_mean_free_path_along_best_axis_1e-16_ohm_m2": 8.54, "resistivity_times_mean_free_path_along_worst_axis_1e-16_ohm_m2": 10.3}, "structure": {"cell": {"a": 4.492, "b": 8.702, "c": 13.522}, "sites": [["Mg", "4g", 0, 0.2522, 0], ["Mg", "8l", 0, 0.2478, 0.3353], ["In", "2b", 0, 0.5, 0.5], ["In", "4i", 0, 0, 0.1683], ["In", "4j", 0.5, 0, 0.3407], ["Al", "2c", 0.5, 0.5, 0]], "relaxed_in": "r²SCAN", "starting_structure": "a calculated one from the Alexandria database"}, "ground_state": {"method": "r²SCAN", "program": "dft", "energy_above_hull_meV_per_atom": 17, "magnetic_order": "none"}, "notes_on_the_results": {"notes": ["The plasma frequency is 8.94 eV along a, 8.83 along c and 8.04 along b, with a root mean square of 8.61. On their own k-mesh, these sums have 0.36 states per eV and atom at the Fermi level.", "The resistivity times λ is 8.54 × 10⁻¹⁶ Ω m² along a, 8.73 along c and 10.3 along b, with a harmonic mean of 9.12."]}, "run_times": {"this_property": ["r²SCAN single point with band energies, 22 runs (12 atoms, 189 k-points): from 9 s (bands at 60 k-points) to 77 s (bands at 1,984 k-points) on 16 vCPUs, summing to 14 min.", "BoltzTraP2, band interpolation and Boltzmann transport, 5 runs (12 atoms, 8 bands): from 15 s (60 irreducible k-points) to 55 s (2,349 irreducible k-points) on 4 vCPUs (AMD EPYC), summing to 2.1 min.", "BoltzTraP2, band interpolation and Boltzmann transport, 2 runs (12 atoms, 8 bands): 2.5 min (6,581 irreducible k-points) and 16 min (13,883 irreducible k-points) on 32 vCPUs (AMD EPYC).", "Together these used 14 vCPU-hours."]}}